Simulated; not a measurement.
{"material": "amorphous SiO₂/largely crystalline HfO₂ with an oxide layer of 75% P and 25% Ta", "family": "dipole layers between amorphous silica and largely crystalline hafnia", "design": {"dopant": "Ta", "codopant": "P", "share": 75}, "added_cations_1e14_per_cm2": {"P": 5.44, "Ta": 1.81}, "method": "Learned potentials made this structure. NEP89 quenched the two films, and PET-MAD relaxed them, and then, with every mass set to 25 u, melted the middle of the stack at 5000 K, held it at 3200 K for 4.5 ps, cooled it to 1400 K in 9 ps and then to 100 K, and relaxed it. r²SCAN at 500 eV (PAW, Γ point, dipole correction) then relaxed it for up to 12 steps, towards 0.12 eV/Å. Atoms tagged 0 stayed where the potentials put them, and those tagged 2 moved as one body. The undoped stacks' and crystalline oxides' values were calculated beforehand in the DFT code, with the same PAW files. A threshold shift is the vacuum step of a blank, which is the same stack with a layer of HfO₂, less this stack's. In trials with P alone, no chain of bonds joined the silica to the hafnia in 3 of 16 cells. The shift of such a cell is that of two separate faces with the oxide between them, and not of a bonded gate stack.", "check_against_measurements": "This method missed its check: for six elements, differences between mean shifts were 0.32 V off, where 0.25 was allowed and predicting no change gives 0.44. That supports a large change's direction, and not its size. The other quantities are unchecked.", "limits": "There is no silicon channel, gate metal or fixed charge, and the layer was put at the interface by hand. The potentials have no explicit long-range electrostatics. PET-MAD's energies favour large dipoles more than r²SCAN's do, so it probably exaggerates differences between layers. The slab's free faces can set its gap. The melt's height is fixed by an assumed volume for each oxide, which the added thickness mostly repeats.", "note": "This is one small glass. Its step scatters from glass to glass by 0.6 to 1.2 V, depending on the layer, so only the mean of many is a prediction. A state's shares are as the DFT code divides it among the atoms, and another division would give other shares.", "zero_of_the_shifts": "The blank only adds HfO₂ to HfO₂, which should shift nothing, yet its vacuum step lies 0.26 ± 0.05 V from that of the stack with no layer, for an unknown cause. So the zero of these shifts is unsure by about that much, and those from the blank were mostly more negative than the measured ones.", "r2SCAN": {"vacuum_step_hafnia_less_silica_eV": -0.343, "slab_gap_eV": 3.98, "highest_filled_state_shares": {"Si": 0.0, "O": 0.95, "Hf": 0.05, "P": 0.0, "Ta": 0.0}, "lowest_empty_state_shares": {"Si": 0.0, "O": 0.37, "Hf": 0.12, "P": 0.0, "Ta": 0.51}, "threshold_shift_V": -1.632, "largest_force_left_eV_per_angstrom": 0.105, "dopants": {"P": {"effective_coordination_number": 3.94, "oxygen_bond_angstrom": 1.531, "share_of_its_oxygens_on_Si": 0.17, "share_of_its_oxygens_on_Hf": 0.65}, "Ta": {"effective_coordination_number": 5.2, "oxygen_bond_angstrom": 1.965, "share_of_its_oxygens_on_Si": 0.09, "share_of_its_oxygens_on_Hf": 0.55}}, "Si_O_Si_bridges": 45, "oxygens_on_one_Si": 6, "O_O_bonds": 0}, "structure_from_the_learned_potentials": {"cell_angstrom": [10.5, 10.5, 30.0], "elements": "Si Si O O O Si O Si Si O O Si O O Si O O O O O O Si O O Si Si Si Si O O O Si O O O O Si O Si O O O O O Si O O O Si O O Si O Si O O Si O O O Si O Si O O O O O Si O Si O O O O Hf O Hf O Hf O O Hf O Hf Hf O O Hf O O O Hf O Hf O Hf O O O Hf O Hf O Hf Hf O Hf O O O O O O O O O O O O Hf O O O O Hf Hf O O Hf O O O Hf Hf Hf O Hf O O Hf O O O O P O O O O O O O O P O P O P O O P P O Ta O Ta O O O O O", "tags": "0110110001000111101101101011110110011101111111001001001110100000110001002121111122221222211212122111112211122121112121212212121212222122211122111111111111111111111111111111", "positions_angstrom": [[5.265, 9.789, 6.181], [7.59, 5.726, 9.204], [1.02, 6.234, 13.515], [4.364, 3.748, 6.586], [8.547, 4.993, 10.284], [0.951, 4.763, 12.803], [2.082, 4.79, 7.237], [4.171, 7.804, 8.195], [0.012, 1.104, 6.908], [3.587, 9.876, 11.88], [4.382, 6.175, 7.914], [0.307, 8.926, 5.917], [2.952, 1.602, 7.391], [9.649, 1.382, 13.271], [9.471, 8.763, 11.275], [8.302, 2.395, 15.358], [6.893, 5.757, 12.381], [5.263, 8.869, 7.559], [9.835, 2.565, 10.814], [9.444, 10.39, 11.173], [6.665, 4.502, 8.707], [3.969, 8.367, 11.39], [1.767, 2.922, 9.147], [0.81, 10.486, 6.02], [10.169, 1.23, 11.746], [8.231, 9.89, 6.154], [1.506, 7.718, 13.083], [6.814, 7.192, 11.619], [2.372, 4.13, 12.439], [1.282, 0.956, 11.822], [0.596, 0.721, 8.406], [6.422, 4.204, 12.364], [0.097, 4.067, 14.001], [3.448, 6.298, 5.545], [4.139, 8.991, 5.255], [8.12, 8.117, 11.946], [2.834, 0.714, 11.4], [6.524, 3.337, 10.97], [2.056, 1.378, 8.724], [2.796, 7.506, 12.125], [9.478, 8.204, 9.74], [7.271, 3.349, 13.43], [6.741, 6.845, 10.027], [4.868, 4.187, 12.798], [9.907, 4.134, 10.274], [3.698, 1.997, 11.818], [1.498, 8.148, 5.126], [10.365, 4.466, 8.713], [9.384, 1.318, 14.854], [6.758, 9.815, 5.495], [2.825, 8.132, 7.336], [5.654, 3.566, 9.6], [8.307, 6.558, 8.006], [2.994, 7.885, 5.729], [3.963, 8.1, 9.78], [2.86, 0.525, 9.787], [3.747, 3.613, 11.795], [8.932, 0.849, 6.545], [0.283, 8.406, 12.232], [9.318, 9.075, 5.227], [3.603, 5.219, 6.806], [0.397, 2.699, 6.798], [4.455, 2.186, 7.193], [5.073, 0.924, 6.356], [4.217, 4.078, 10.265], [0.274, 4.934, 11.364], [5.297, 2.321, 8.592], [10.45, 8.149, 7.335], [1.056, 3.74, 7.906], [5.437, 7.98, 11.964], [9.045, 8.014, 8.164], [8.076, 9.159, 7.587], [2.076, 5.69, 24.815], [3.554, 0.488, 19.19], [9.071, 5.69, 24.811], [9.415, 8.568, 19.232], [8.786, 7.166, 17.824], [3.941, 5.405, 20.519], [9.894, 4.182, 16.884], [7.484, 0.715, 20.688], [9.064, 2.881, 24.87], [2.07, 0.44, 24.821], [0.322, 1.732, 24.449], [0.326, 0.478, 22.865], [1.783, 3.377, 19.613], [9.078, 9.569, 23.351], [9.076, 0.441, 24.822], [0.322, 3.204, 23.062], [3.823, 6.98, 24.447], [9.181, 1.936, 21.13], [8.817, 7.008, 20.487], [5.573, 8.13, 24.874], [7.146, 5.656, 20.553], [5.569, 0.44, 24.807], [2.521, 8.712, 19.397], [7.331, 0.473, 22.864], [2.074, 4.318, 23.343], [8.921, 4.522, 21.197], [3.19, 7.23, 20.396], [0.268, 1.98, 19.031], [5.977, 4.309, 17.626], [5.465, 9.795, 21.164], [9.069, 4.315, 23.345], [7.309, 5.726, 22.865], [0.085, 5.953, 20.759], [3.985, 1.453, 20.896], [8.57, 10.402, 15.191], [5.566, 4.32, 23.347], [2.076, 2.882, 24.871], [0.663, 7.552, 19.633], [2.073, 8.132, 24.873], [3.054, 0.632, 16.553], [1.905, 1.957, 21.092], [7.996, 1.692, 18.98], [7.328, 8.45, 23.062], [9.28, 9.806, 20.972], [5.568, 5.688, 24.825], [0.728, 9.991, 18.91], [3.811, 0.471, 22.859], [3.761, 3.304, 20.064], [5.574, 9.561, 23.344], [5.566, 2.88, 24.871], [2.005, 9.727, 21.163], [3.824, 8.446, 23.054], [5.43, 2.388, 17.864], [3.818, 1.731, 24.441], [1.229, 0.845, 17.224], [3.82, 3.194, 23.046], [6.042, 7.421, 20.706], [7.322, 6.979, 24.449], [0.326, 8.45, 23.052], [0.328, 5.727, 22.86], [7.316, 3.2, 23.052], [0.471, 0.577, 20.725], [0.326, 6.984, 24.443], [2.075, 9.568, 23.345], [3.828, 5.723, 22.863], [4.76, 0.663, 17.483], [1.924, 4.804, 21.162], [5.642, 4.631, 21.371], [7.319, 1.734, 24.443], [9.078, 8.13, 24.874], [5.909, 1.824, 20.91], [0.164, 1.562, 15.766], [1.885, 4.95, 16.05], [2.742, 4.414, 17.184], [1.972, 8.349, 14.552], [5.405, 5.531, 19.131], [4.16, 4.48, 16.715], [6.613, 4.045, 15.718], [7.187, 9.35, 19.551], [7.641, 8.306, 15.91], [0.064, 4.496, 19.387], [6.515, 10.303, 16.772], [7.947, 6.89, 16.58], [4.795, 8.83, 18.918], [1.457, 8.3, 16.084], [2.208, 2.976, 17.567], [5.822, 8.764, 20.041], [0.511, 7.11, 16.17], [6.652, 6.259, 16.94], [6.872, 2.816, 14.873], [7.885, 9.774, 16.433], [8.851, 9.799, 17.594], [9.079, 3.108, 19.586], [7.668, 4.33, 19.007], [10.463, 5.206, 15.606], [0.706, 9.611, 16.235], [5.863, 1.74, 14.889], [2.586, 5.143, 18.548], [2.513, 8.238, 17.199], [8.719, 6.167, 15.466]]}, "structure_after_r2SCAN": {"cell_angstrom": [10.5, 10.5, 30.0], "elements": "Si Si O O O Si O Si Si O O Si O O Si O O O O O O Si O O Si Si Si Si O O O Si O O O O Si O Si O O O O O Si O O O Si O O Si O Si O O Si O O O Si O Si O O O O O Si O Si O O O O Hf O Hf O Hf O O Hf O Hf Hf O O Hf O O O Hf O Hf O Hf O O O Hf O Hf O Hf Hf O Hf O O O O O O O O O O O O Hf O O O O Hf Hf O O Hf O O O Hf Hf Hf O Hf O O Hf O O O O P O O O O O O O O P O P O P O O P P O Ta O Ta O O O O O", "tags": "0110110001000111101101101011110110011101111111001001001110100000110001002121111122221222211212122111112211122121112121212212121212222122211122111111111111111111111111111111", "positions_angstrom": [[5.265, 9.789, 6.181], [7.587, 5.73, 9.2], [0.984, 6.265, 13.388], [4.364, 3.748, 6.586], [8.551, 5.008, 10.277], [0.984, 4.753, 12.777], [2.082, 4.79, 7.237], [4.171, 7.804, 8.195], [0.012, 1.104, 6.908], [3.574, 9.838, 11.858], [4.382, 6.175, 7.914], [0.307, 8.926, 5.917], [2.952, 1.602, 7.391], [9.795, 1.662, 13.068], [9.44, 8.766, 11.258], [8.479, 2.397, 15.277], [6.908, 5.707, 12.361], [5.263, 8.869, 7.559], [9.774, 2.494, 10.581], [9.354, 10.39, 11.177], [6.665, 4.502, 8.707], [3.988, 8.339, 11.363], [1.776, 2.922, 9.144], [0.81, 10.486, 6.02], [10.167, 1.238, 11.572], [8.231, 9.89, 6.154], [1.527, 7.714, 12.926], [6.814, 7.157, 11.625], [2.436, 4.18, 12.441], [1.264, 0.898, 11.612], [0.596, 0.721, 8.406], [6.472, 4.145, 12.319], [0.178, 4.112, 14.029], [3.448, 6.298, 5.545], [4.139, 8.991, 5.255], [8.12, 8.081, 11.944], [2.848, 0.678, 11.337], [6.555, 3.291, 10.923], [2.056, 1.378, 8.724], [2.773, 7.431, 11.937], [9.463, 8.208, 9.73], [7.381, 3.218, 13.28], [6.731, 6.835, 10.028], [4.937, 4.082, 12.805], [9.873, 4.094, 10.229], [3.666, 1.969, 11.819], [1.498, 8.148, 5.126], [10.365, 4.466, 8.713], [9.657, 1.484, 14.649], [6.758, 9.815, 5.495], [2.825, 8.132, 7.336], [5.662, 3.558, 9.588], [8.307, 6.558, 8.006], [2.994, 7.885, 5.729], [4.016, 8.123, 9.758], [2.94, 0.525, 9.727], [3.777, 3.582, 11.806], [8.932, 0.849, 6.545], [0.296, 8.438, 12.135], [9.318, 9.075, 5.227], [3.603, 5.219, 6.806], [0.397, 2.699, 6.798], [4.455, 2.186, 7.193], [5.073, 0.924, 6.356], [4.241, 4.07, 10.281], [0.268, 4.781, 11.359], [5.297, 2.321, 8.592], [10.45, 8.149, 7.335], [1.056, 3.74, 7.906], [5.432, 7.937, 11.978], [9.045, 8.014, 8.164], [8.076, 9.159, 7.587], [2.5, 5.994, 24.364], [3.896, 0.766, 18.635], [9.496, 5.994, 24.361], [9.779, 8.821, 18.897], [8.787, 7.348, 17.639], [4.346, 5.7, 20.15], [10.106, 4.225, 16.833], [7.933, 1.098, 20.212], [9.489, 3.184, 24.42], [2.495, 0.743, 24.37], [0.747, 2.035, 23.998], [0.751, 0.782, 22.415], [2.237, 3.635, 19.215], [9.502, 9.873, 22.901], [9.501, 0.745, 24.372], [0.746, 3.508, 22.612], [4.248, 7.283, 23.996], [9.628, 2.278, 20.598], [9.262, 7.327, 20.19], [5.997, 8.433, 24.424], [7.574, 6.002, 20.139], [5.993, 0.743, 24.357], [2.941, 8.986, 18.987], [7.756, 0.776, 22.414], [2.499, 4.621, 22.893], [9.345, 4.825, 20.703], [3.543, 7.503, 20.024], [0.734, 2.257, 18.586], [6.23, 4.611, 17.339], [5.708, 10.088, 20.717], [9.493, 4.619, 22.895], [7.734, 6.03, 22.414], [0.537, 6.242, 20.342], [4.393, 1.645, 20.398], [8.921, 10.51, 14.821], [5.991, 4.623, 22.897], [2.5, 3.186, 24.421], [1.039, 7.828, 19.187], [2.498, 8.436, 24.422], [3.402, 0.858, 16.006], [2.351, 2.224, 20.678], [8.43, 2.016, 18.466], [7.752, 8.754, 22.612], [9.691, 10.119, 20.537], [5.993, 5.991, 24.375], [1.13, 10.26, 18.509], [4.236, 0.774, 22.409], [4.202, 3.575, 19.653], [5.998, 9.865, 22.893], [5.99, 3.184, 24.421], [2.444, 10.041, 20.72], [4.249, 8.75, 22.604], [5.752, 2.689, 17.558], [4.243, 2.034, 23.99], [1.665, 1.059, 16.869], [4.245, 3.498, 22.596], [6.47, 7.761, 20.327], [7.747, 7.283, 23.998], [0.751, 8.754, 22.602], [0.752, 6.031, 22.409], [7.74, 3.504, 22.602], [0.88, 0.895, 20.279], [0.751, 7.287, 23.992], [2.499, 9.872, 22.895], [4.252, 6.027, 22.413], [5.154, 1.031, 16.852], [2.354, 5.076, 20.747], [6.091, 4.933, 20.924], [7.743, 2.037, 23.992], [9.503, 8.433, 24.424], [6.31, 2.09, 20.451], [0.458, 1.758, 15.497], [2.122, 5.203, 15.753], [3.117, 4.671, 16.781], [2.132, 8.355, 14.305], [5.771, 5.924, 18.749], [4.491, 4.764, 16.206], [6.968, 4.235, 15.468], [7.541, 9.708, 19.188], [8.002, 8.455, 15.52], [0.555, 4.806, 18.977], [6.882, 10.448, 16.426], [8.094, 7.08, 16.307], [5.172, 9.055, 18.495], [1.676, 8.448, 15.845], [2.652, 3.22, 17.154], [6.181, 9.077, 19.629], [0.674, 7.304, 16.048], [6.726, 6.534, 16.439], [7.1, 2.906, 14.794], [8.237, 9.906, 16.077], [9.222, 9.935, 17.212], [9.504, 3.474, 19.007], [8.006, 4.655, 18.561], [10.66, 5.317, 15.56], [1.027, 9.81, 15.904], [5.98, 1.923, 14.952], [3.035, 5.398, 18.141], [2.816, 8.394, 16.858], [8.953, 6.236, 15.34]]}, "run_times": ["melt and quench of 2 cells with the learned potential PET-MAD, 64 runs (172 atoms): 2,113 to 5,304 s each on 4 vCPUs (AMD EPYC, Intel Xeon).", "r²SCAN relaxation, 128 runs (172 atoms): 117 to 1,075 s each on 16 vCPUs (AMD EPYC, Intel Xeon).", "HSE06 single point, 4 runs (172 atoms): 440 to 732 s each on 16 vCPUs (AMD EPYC, Intel Xeon)."]}